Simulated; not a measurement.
{"formula": "Mg2NiRh5B2", "space_group": "P4/mbm", "property": "barrier to an atom's migration", "of": {"atom": "Rh", "mechanism": "interstitial", "path": "the easiest"}, "method": {"name": "a search for hops in the learned potential PET-OMat, which gave no path to be calculated in r²SCAN", "program": "UPET 0.3.1 and ASE 3.30", "known_error": "For self-interstitials in our tests, plain r²SCAN was within 0.06 eV of the measured barrier in four pure metals, and 0.8 eV above it in platinum."}, "notes": ["The search ran in the learned potential PET-OMat, in a supercell of 60 atoms that repeats every 8.7 Å, with the crystal's lattice held. The interstitial and its saddles were then relaxed again in a cell of 240 atoms (15.7 Å), whose energies are given.", "Within one search, any second potential only recalculates the energies, with no atom moved, and its figures aren't given here.", "The remaining notes are on the crystal's structure and ground state.", "r²SCAN can give a metal moments that are too large, or that the real one lacks, and can choose the wrong order."], "structure": {"cell": {"a": 9.284, "c": 2.889}, "sites": [["Mg", "4g", 0.1763, 0.6763, 0], ["Ni", "2a", 0, 0, 0], ["Rh", "2c", 0, 0.5, 0.5], ["Rh", "8j", 0.0708, 0.2142, 0.5], ["B", "4g", 0.3728, 0.8728, 0]], "relaxed_in": "r²SCAN", "starting_structure": "a calculated one from the Materials Cloud three-dimensional crystals database, as copied in the data set Massive Atomic Diversity"}, "values": {"barrier_eV": null}, "ground_state": {"method": "r²SCAN", "program": "dft", "energy_above_hull_meV_per_atom": 0, "magnetic_order": "ferromagnetic"}, "notes_on_the_results": {"notes": ["No barrier is given, since in the learned potential PET-OMat the extra Rh takes a site of Ni and pushes that atom out, which would then move on in its place.", "The interstitial can rest in several forms. The lowest turned up only along one of the paths, and is at (0.00, 0.00, 0.00), with 3 Ni at 2.43 to 2.80 Å and 8 Rh at 2.59 to 2.71 Å (2 atoms of Mg and Ni have moved up to 2.5 Å). Form A, which is 0.63 eV higher, is at (0.25, 0.08, 0.00), with 1 B at 2.17 Å, 1 Mg at 2.26 Å, 1 Ni at 2.43 Å and 6 Rh at 2.43 to 2.78 Å (1 atom of Mg has moved 1.1 Å).", "Energies are counted from the interstitial's lowest form. The lowest hops are one in which 2 atoms move together, by 2.50 and 2.05 Å, with its saddle at 1.48 eV; one of 2.89 Å along c, at 1.86 eV; another in which 2 atoms move together, by 2.50 and 2.05 Å, at 1.87 eV; one in which 2 atoms move together, by 2.06 and 2.05 Å, at 2.01 eV; one in which 2 atoms move together, by 4.08 and 2.06 Å, at 2.78 eV. Of 22 candidate hops, 17 were followed to a saddle, and 9 of those proved to be several hops in a row.", "As the potential relaxes them, without DFT, the hops that it followed to a saddle cross the crystal along c at 1.48 eV, which fails a check and may be far off. That figure doesn't count as a value. Every barrier, place, length and energy here, but the perfect crystal's, comes from structures that the learned potential relaxed and DFT didn't."]}, "run_times": {"this_property": ["The learned potential PET-OMat, relaxations and nudged elastic bands for an interstitial's hops, then single points of the smaller cell in MACE-MPA-0 (61 atoms, at least 17 paths, minima and saddles relaxed again with 241 atoms): 3.7 h on 16 vCPUs (AMD EPYC)."]}}